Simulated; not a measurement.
{"material": "amorphous Si₇₅Zr₁₆Mg₉ oxide", "family": "silicate glasses and oxynitrides", "design": {"base": "Si", "second": "Mg", "second_percent": 9, "third": "Zr", "third_percent": 16, "fourth": null, "fourth_percent": 0, "nitrogen": 0}, "nominal_atomic_percent": {"Mg": 3.09, "O": 65.64, "Si": 25.77, "Zr": 5.5}, "method": "One cell of this glass, which learned potentials quenched from the melt and DFT then relaxed. One cell's values scatter about the glass's. Springs kept the hot anions from pairing. So fast a quench leaves more disorder than a real glass has, and the composition may really crystallise or unmix. VASP then calculated the cells in r²SCAN+rVV10 at one k-point, without spin. A cell counts as relaxed if no force is over 0.15 eV/Å. A learned potential proposes how the ions follow a strain or a field, and directions in which it slides are pinned. That can leave one cell's modulus a fifth too high. The moduli are Voigt's averages, an upper bound. Neighbours are counted within 1.32 times the cation's usual distance to its three nearest anions, and their means are over the cations. The mean bond length averages each kind of bond's median. The formation energy is from the elements' crystals and molecules, whose runs had their own cutoff and k-meshes, with no correction. The electrons' responses are plain r²SCAN's. The spectrum is of independent electrons on a finer mesh, with the empty bands raised by HSE06's shift. Tauc's line is fitted where α is 30,000 to 200,000 per cm, and no gap is given where it ends well below the cells' lowest transitions. The index is at 633 nm, from ε∞ in a finite field, with that spectrum's dispersion.", "check_against_measurements": {"summary": "Against measurements on dense films and bulk glasses of oxides and oxynitrides, this method's mean error, and its root-mean-square error in a change, were: density 1% low and 5% (45 cases); Young's modulus 18% low and 21% (29 cases); index 1% high and 3% (34 cases); dielectric constant κ 3% low and 37% (76 cases); Tauc gap 13% low and 23% (31 cases, and 1 with no value). Over amorphous materials of all sorts, they were 1% high and 2% for 50 bond lengths, and 1% high and 13% for 53 coordination numbers. No formation energy or thermal conductivity was compared.", "properties": {"density": {"bar": "met", "least_change_taken_as_resolved": "12%"}, "Young's modulus": {"bar": "missed, with an error in a change of 21% (23% among films), against a bar of 11% and 64% for predicting no change", "least_change_taken_as_resolved": "26%"}, "refractive index": {"bar": "missed, with an error in a change of 4.1% among films, against a bar of 3.5% and 19% for predicting no change", "least_change_taken_as_resolved": "7%"}, "dielectric constant κ": {"bar": "missed, with an error in a change of 37% (45% among films), against a bar of 15% and 90% for predicting no change", "least_change_taken_as_resolved": "57%"}, "Tauc gap": {"bar": "missed, with an error in a change of 23%, against a bar of 9% and 39% for predicting no change", "least_change_taken_as_resolved": "26%"}, "mean bond length": {"bar": "missed, with an error in a change of 2.7% among films, against a bar of 2% and 22% for predicting no change", "least_change_taken_as_resolved": "4%"}, "mean coordination number": {"bar": "missed, with an error in a change of 13% (15% among films), against a bar of 10% and 69% for predicting no change", "least_change_taken_as_resolved": "17%"}}}, "atoms_in_the_cell": {"Mg": 3, "O": 67, "Si": 26, "Zr": 6}, "density_g_per_cm3": 2.889, "youngs_modulus_gpa": 82.6, "mean_coordination": 4.286, "mean_bond_length_angstrom": 1.75, "formation_energy_ev_per_atom": -3.064, "static_dielectric_constant": 6.799, "refractive_index": 1.621, "tauc_gap_ev": 6.06, "bulk_modulus_gpa": 56.813, "shear_modulus_gpa": 32.838, "electronic_dielectric_constant": 2.583, "hse06_gap_between_levels_at_gamma_ev": 5.902, "failures": [], "structure_from_the_learned_potential": {"cubic_cell_side_angstrom": 11.199, "positions_angstrom": {"Mg": [[3.428, 6.514, 10.642], [0.418, 3.88, 7.916], [7.12, 3.846, 1.829]], "O": [[3.025, 9.441, 1.71], [11.047, 3.522, 6.171], [5.553, 10.81, 2.97], [3.408, 6.424, 3.913], [7.394, 7.094, 0.984], [0.701, 6.018, 4.135], [0.475, 7.282, 6.349], [10.515, 6.72, 10.629], [7.517, 2.35, 3.149], [6.299, 1.309, 10.533], [8.14, 5.859, 9.742], [10.427, 1.945, 10.777], [9.711, 1.57, 4.806], [0.47, 9.415, 0.941], [5.824, 7.849, 7.436], [0.705, 5.823, 8.535], [5.254, 3.498, 4.429], [10.773, 0.158, 8.792], [2.236, 8.026, 10.831], [3.943, 9.646, 7.165], [1.579, 0.638, 1.888], [7.859, 5.087, 7.284], [5.514, 2.701, 1.445], [7.239, 3.467, 9.3], [6.495, 10.394, 6.933], [8.355, 3.776, 5.148], [8.525, 8.419, 10.222], [9.696, 10.807, 0.004], [3.278, 1.334, 7.906], [1.589, 10.316, 7.535], [3.424, 1.779, 3.276], [4.155, 2.633, 10.108], [8.472, 1.077, 9.236], [1.576, 7.301, 2.086], [10.569, 4.251, 9.929], [4.068, 9.828, 10.155], [4.776, 7.298, 0.604], [7.246, 1.285, 5.39], [1.67, 5.267, 11.027], [8.589, 3.69, 0.637], [7.677, 9.672, 4.144], [4.482, 5.78, 6.458], [2.19, 4.803, 2.379], [0.639, 1.092, 6.455], [4.826, 0.801, 5.636], [5.308, 9.023, 5.049], [6.734, 9.631, 0.492], [4.05, 0.745, 0.734], [10.396, 8.231, 4.254], [5.709, 5.569, 8.811], [9.72, 7.25, 8.172], [1.844, 3.275, 8.93], [0.927, 2.136, 4.054], [6.942, 6.019, 4.989], [0.806, 8.393, 8.765], [11.153, 3.871, 1.213], [9.118, 8.896, 1.562], [2.377, 2.83, 0.798], [3.638, 7.12, 8.719], [2.166, 11.083, 4.519], [5.788, 8.249, 2.686], [10.285, 10.816, 2.75], [5.907, 5.498, 2.408], [2.099, 0.948, 10.283], [6.281, 1.606, 7.843], [10.245, 10.25, 6.349], [9.553, 6.049, 5.442]], "Si": [[10.025, 3.419, 0.102], [0.095, 10.969, 7.321], [2.006, 6.206, 3.192], [0.317, 5.565, 10.119], [1.53, 4.141, 1.105], [5.939, 6.935, 1.681], [7.229, 4.981, 8.754], [0.119, 7.281, 7.898], [1.99, 1.066, 3.433], [2.424, 1.215, 0.648], [9.186, 7.072, 9.694], [10.247, 10.042, 1.329], [7.922, 8.568, 0.524], [8.25, 2.3, 4.582], [11.165, 2.181, 5.364], [7.075, 1.867, 9.226], [6.21, 0.736, 6.505], [4.884, 6.545, 7.789], [6.13, 9.475, 3.715], [2.82, 2.095, 9.251], [8.167, 5.281, 5.703], [9.836, 0.666, 10.006], [5.439, 9.193, 6.646], [5.036, 1.955, 0.101], [10.853, 6.879, 4.998], [1.819, 8.561, 1.113]], "Zr": [[5.358, 1.749, 3.497], [2.726, 9.014, 8.943], [2.941, 0.148, 6.36], [5.072, 5.432, 4.533], [4.756, 9.725, 0.787], [9.597, 9.988, 4.425]]}}, "structure_relaxed_by_dft": {"cubic_cell_side_angstrom": 11.166, "positions_angstrom": {"Mg": [[3.41, 6.49, 10.624], [0.388, 3.877, 7.905], [7.095, 3.807, 1.892]], "O": [[3.019, 9.421, 1.737], [10.954, 3.513, 6.166], [5.489, 10.765, 2.952], [3.424, 6.437, 3.872], [7.372, 7.052, 0.959], [0.711, 6.016, 4.127], [0.496, 7.305, 6.319], [10.459, 6.718, 10.583], [7.447, 2.198, 3.165], [6.305, 1.302, 10.59], [8.126, 5.831, 9.648], [10.357, 1.937, 10.752], [9.686, 1.538, 4.774], [0.476, 9.4, 0.938], [5.832, 7.795, 7.418], [0.68, 5.818, 8.501], [5.258, 3.473, 4.425], [10.769, 0.179, 8.773], [2.247, 8.02, 10.797], [3.959, 9.623, 7.155], [1.532, 0.644, 1.849], [7.899, 4.923, 7.215], [5.459, 2.729, 1.464], [7.256, 3.413, 9.282], [6.525, 10.342, 6.914], [8.373, 3.83, 4.914], [8.467, 8.401, 10.163], [9.654, 10.752, 11.158], [3.264, 1.347, 7.833], [1.614, 10.289, 7.495], [3.361, 1.775, 3.272], [4.159, 2.613, 10.059], [8.428, 1.019, 9.186], [1.565, 7.268, 2.059], [10.525, 4.238, 9.909], [4.064, 9.836, 10.127], [4.748, 7.251, 0.627], [7.34, 1.391, 5.606], [1.648, 5.27, 11.0], [8.54, 3.687, 0.67], [7.643, 9.718, 4.137], [4.422, 5.758, 6.428], [2.189, 4.781, 2.381], [0.644, 1.101, 6.429], [4.872, 0.772, 5.596], [5.295, 8.975, 5.043], [6.713, 9.604, 0.509], [4.019, 0.756, 0.744], [10.373, 8.251, 4.223], [5.717, 5.485, 8.724], [9.69, 7.268, 8.113], [1.841, 3.288, 8.898], [0.901, 2.148, 4.031], [6.911, 6.035, 5.029], [0.812, 8.386, 8.752], [11.107, 3.862, 1.219], [9.101, 8.843, 1.551], [2.362, 2.834, 0.769], [3.644, 7.086, 8.704], [2.107, 11.023, 4.481], [5.81, 8.206, 2.694], [10.248, 10.809, 2.73], [5.917, 5.466, 2.433], [2.098, 0.943, 10.218], [6.146, 1.534, 7.924], [10.227, 10.215, 6.351], [9.534, 6.075, 5.426]], "Si": [[9.971, 3.412, 0.116], [0.119, 10.947, 7.306], [2.011, 6.196, 3.178], [0.299, 5.562, 10.088], [1.515, 4.139, 1.103], [5.929, 6.898, 1.684], [7.239, 4.905, 8.684], [0.128, 7.289, 7.864], [1.93, 1.048, 3.402], [2.395, 1.219, 0.621], [9.144, 7.066, 9.627], [10.213, 10.006, 1.322], [7.897, 8.531, 0.515], [8.225, 2.28, 4.575], [11.117, 2.18, 5.347], [7.036, 1.818, 9.238], [6.215, 0.732, 6.541], [4.872, 6.501, 7.762], [6.104, 9.449, 3.71], [2.818, 2.097, 9.191], [8.17, 5.261, 5.648], [9.795, 0.65, 9.972], [5.453, 9.151, 6.64], [5.012, 1.962, 0.119], [10.833, 6.899, 4.973], [1.82, 8.543, 1.112]], "Zr": [[5.29, 1.733, 3.467], [2.744, 8.999, 8.916], [2.954, 0.144, 6.304], [5.061, 5.416, 4.528], [4.741, 9.723, 0.804], [9.571, 10.012, 4.424]]}}, "run_times": ["melt and quench on the learned potential PET-MAD-S 1.6 (with VASP's single points, to correct its pressure), 6 runs (99 to 102 atoms): 4,796 to 5,144 s each on 4 vCPUs (AMD EPYC).", "r²SCAN+rVV10 relaxation in VASP, 6 runs (99 to 102 atoms): 381 to 675 s each on 16 vCPUs (AMD EPYC).", "r²SCAN response to a field in VASP, 4 runs (99 to 102 atoms): 1,205 to 3,153 s each on 16 vCPUs (AMD EPYC, Intel Xeon).", "r²SCAN response to a field in VASP (again, by damped steps, as the Born charges had missed their sum rule) (102 atoms): 2,715 s on 16 vCPUs (AMD EPYC).", "r²SCAN+rVV10 force constants in VASP, 4 runs (99 to 102 atoms): 514 to 937 s each on 16 vCPUs (AMD EPYC).", "r²SCAN+rVV10 elastic constants in VASP, 6 runs (99 to 102 atoms): 936 to 3,463 s each on 16 vCPUs (AMD EPYC).", "HSE06 levels in VASP, 4 runs (99 to 102 atoms): 159 to 243 s each on 16 vCPUs (AMD EPYC).", "r²SCAN optical spectrum in VASP, 4 runs (99 to 102 atoms): 601 to 1,092 s each on 16 vCPUs (AMD EPYC)."]}